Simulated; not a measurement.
{"formula": "TiPtSi", "space_group": "Pnma", "property": "orbital make-up of the electronic states", "method": {"name": "r²SCAN, with Löwdin's projections of the states", "program": "our DFT code", "known_error": "In our tests on 61 crystals, our DFT code and VASP agreed within 0.05 eV on a centre and 1 point on a share nine times in ten, but another choice of orbitals often changes a share by 10 to 60% of itself, and typically moves a centre by 0.1 eV, or by 0.3 for an early metal's d and 0.7 for a metal's p."}, "notes": ["Our DFT code projects the states on free atoms' orbitals, made orthogonal by Löwdin's method, and our own script averages over energy, so counts and shares are approximate.", "A shell's centre is the mean energy of the middle 80% of its filled states, over all its element's atoms, and its marks are the means around their 10% and 90% points. Its count includes its share of the bonds, so a formally empty shell has one too.", "Energies are from the Fermi level, and states are counted down to −12 eV, or −17 for Ti 3d and Si 3p. A shell may have gaps between its marks, so its centre is a mean and needn't be a level. Weight in a distant band can pull a mark far out, and the centre too.", "Densities of states are of both spins, and are converged to about 5%, except beside narrow peaks and in dips. Those at the Fermi level are averaged over about 0.1 eV, so beside a steep edge they take in its tail.", "The rest of the states lies in shells that aren't named, such as most elements' outer s, or in no orbital, as between the atoms. Most metals' empty p shells aren't projected on, so their neighbours' counts and shares take in part of that weight.", "These states are calculated without spin–orbit coupling, which would split Pt 5d."], "caution": "The crystal's structure or ground state is in some doubt; see the notes after the results.", "structure": {"cell": {"a": 6.353, "b": 3.792, "c": 7.346}, "sites": [["Ti", "4c", 0.0268, 0.25, 0.174], ["Pt", "4c", 0.1478, 0.25, 0.5656], ["Si", "4c", 0.2579, 0.25, 0.8763]], "relaxed_in": "r²SCAN", "starting_structure": "a calculated one from the Materials Project"}, "values": {"filled_shells": {"Ti 3d": {"electrons_per_atom": 2.9, "centre_eV": -1.98, "lower_mark_eV": -6.0, "upper_mark_eV": -0.3}, "Pt 5d": {"electrons_per_atom": 8.9, "centre_eV": -4.73, "lower_mark_eV": -6.9, "upper_mark_eV": -2.3}, "Si 3p": {"electrons_per_atom": 3.1, "centre_eV": -4.28, "lower_mark_eV": -7.1, "upper_mark_eV": -1.1}}, "states_at_the_fermi_level_per_eV_per_atom": 0.14, "mean_states_per_eV_per_atom_in_ranges_from_the_fermi_level": {"−1.5 to 0 eV": 0.56, "−0.3 to 0 eV": 0.42, "0 to 0.3 eV": 0.14, "0 to 1.5 eV": 0.74}, "shares_at_the_fermi_level_percent": {"Ti 3d": 71, "Pt 5d": 15, "Si 3p": 9, "the rest": 5}, "states_at_the_fermi_level_per_eV_per_atom_of_its_element": {"Ti 3d": 0.31, "Pt 5d": 0.066, "Si 3p": 0.038}}, "ground_state": {"method": "r²SCAN", "program": "our DFT code", "energy_above_hull_meV_per_atom": 0, "magnetic_order": "none"}, "notes_on_the_results": {"notes": ["Within 1.5 eV of the Fermi level the density of states, per eV and atom and averaged over about 0.1 eV, is highest (1.25) at the upper end of that range. Within 1.5 eV of the Fermi level it is lowest (0.11) at +0.10 eV.", "The remaining notes are on the crystal's structure and ground state.", "The ground state's bands, in r²SCAN, touch or overlap only slightly, and that functional can close a real gap."]}, "run_times": {"this_property": ["Our DFT code, r²SCAN single point with density of states (12 atoms, 270 k-points, 1,683-point k-mesh for the density of states): 24 s on 16 vCPUs (AMD EPYC)."]}}